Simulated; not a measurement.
{"formula": "Ce3Pd3Bi4", "space_group": "I-43d", "property": "sound speeds, the Debye temperature, and rough estimates of the thermal conductivity", "method": {"name": "Christoffel's equation for sound, starting from the crystal as relaxed in r²SCAN", "program": "dft", "run_in": "r²SCAN", "by_quantity": ["Debye temperature, longitudinal speed of sound, transverse speed of sound: r²SCAN, from the elastic constants"], "in_general": "The elastic constants, from strained cells in the ground state's own method, give the speeds and the Debye temperature. Cahill's model gives the conductivity of a glass, and Slack's formula a rough one for the crystal, with no scattering calculated and the anharmonicity guessed from Poisson's ratio. In our test on 51 measured crystals, with r²SCAN's elastic constants, Slack's was typically off by a factor of 2.6, either way. The ground state's own program gives the stresses. Our own scripts fit the elastic constants to them, and apply the published formulas."}, "caution": "Some of these results are doubtful; see the notes after them.", "values": {"longitudinal_sound_speed_of_a_polycrystal_in_km/s": 3.19, "shear_sound_speed_of_a_polycrystal_in_km/s": 1.57, "Debye_mean_of_the_sound_speeds_in_km/s": 1.77, "highest_sound_speed_in_any_direction_in_km/s": 3.21, "lowest_sound_speed_in_any_direction_in_km/s": 1.55, "acoustic_impedance_of_a_polycrystal_in_MRayl": 32.3, "Debye_temperature_from_the_elastic_constants_in_K": 178, "least_lattice_thermal_conductivity_at_300_K_by_Cahill's_model_in_W/(m_K)": 0.39, "lattice_thermal_conductivity_at_300_K_by_Slack's_formula_in_W/(m_K)": null}, "structure": {"cell": {"a": 10.106}, "sites": [["Ce", "12a", 0.375, 0, 0.25], ["Pd", "12b", 0.875, 0, 0.25], ["Bi", "16c", 0.0833, 0.0833, 0.0833]], "relaxed_in": "r²SCAN", "starting_structure": "a calculated one from the Materials Project"}, "notes_on_the_results": {"notes": ["Sound, from the elastic constants by the DFT code's r²SCAN: in a polycrystal 3.19 km/s lengthwise and 1.57 in shear, from a bulk modulus of 69.5 GPa, a shear modulus of 25.1 GPa and a density of 10.14 g/cm³. Its acoustic impedance is 32.3 MRayl.", "The three waves' speeds in km/s are 3.21, 1.55 and 1.55 along a. Over all directions they range from 1.55 to 3.21.", "Debye temperature: 178 K, from a mean speed of 1.77 km/s, which is over the single crystal's directions and weights the slowest waves most.", "Cahill's model gives 0.39 W/(m K) at 300 K for the conductivity that its lattice would have as a glass, which is roughly the least that it could have.", "In r²SCAN it is a metal, whose electrons carry and scatter heat, so Slack's estimate is left out.", "The constants are rough, as a strained cell's electrons converged only loosely."], "on_the_method": {"caveats": ["The constants are rough, as a strained cell's electrons converged only loosely.", "Its ground state is ferrimagnetic by opposed spins, unequal in size or number, on sites that are all alike in the starting structure."]}}, "run_times": {"this_calculation": ["r²SCAN relaxation in a fixed cell for the elastic constants, with its SCF unconverged, 9 runs (20 atoms, 6×6×6 k-mesh, spin-polarised): 26 to 73 min each on 16 vCPUs, summing to 6.9 h.", "r²SCAN relaxation in a fixed cell for the elastic constants, 9 runs (20 atoms, 6×6×6 k-mesh, spin-polarised): from 25 min (4 steps) to 3.8 h (5 steps) on 16 vCPUs, summing to 16 h.", "r²SCAN relaxation in a fixed cell for the elastic constants, stopped by an error (20 atoms, 6×6×6 k-mesh, spin-polarised): 29 min on 16 vCPUs (Intel Xeon).", "Together these used 378 vCPU-hours."]}}